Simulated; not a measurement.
{"formula": "Li2CaCeS4", "space_group": "P2/m", "property": "band gap", "method": {"name": "HSE06, without phonons or spin–orbit coupling, but for the values that name the coupling", "program": "dft", "known_error": "In our three tests on gaps that end in an empty f level, HSE06 without spin–orbit coupling lay 0 to 1.1 eV above the measured optical gap."}, "notes": ["HSE06's band edges were sought on its k-mesh, at points where the ground state's bands lie at or near their edges, and where its own levels pointed to a narrower gap. So a place that symmetry doesn't fix is usually taken from those bands, and is only rough.", "The change that spin–orbit coupling makes to the gap is from HSE06 made self-consistent with it.", "Coordinates of k are in the reciprocal axes of the conventional cell.", "The remaining notes are on the crystal's structure and ground state.", "r²SCAN leaves the 4f electron of trivalent Ce at the Fermi level, which can make an insulator a metal. A partly filled 4f shell has several states in r²SCAN, and a calculation can end in one that is up to 0.1 eV per atom above the lowest."], "caution": "The crystal's structure or ground state is in some doubt; see the notes after the results.", "structure": {"cell": {"a": 6.516, "b": 4.011, "c": 6.836, "beta": 109.68}, "sites": [["Li", "1a", 0, 0, 0], ["Li", "1f", 0, 0.5, 0.5], ["Ca", "1e", 0.5, 0.5, 0], ["Ce", "1g", 0.5, 0, 0.5], ["S", "2m", 0.2502, 0, 0.7406], ["S", "2n", 0.247, 0.5, 0.2591]], "relaxed_in": "r²SCAN", "starting_structure": "a calculated one from the Alexandria database"}, "values": {"band_gap_eV": 2.07, "gap_type": "indirect", "valence_top_at": "near k = (0.14, 0.08, −0.21)", "conduction_bottom_at": "zone-boundary point k = (0, 0.5, 0.5)", "least_direct_gap_eV": 2.34, "least_direct_gap_at": "near k = (0.11, 0.07, −0.22)", "band_gap_with_spin_orbit_eV": 1.96, "conduction_bottom_with_spin_orbit_at": "zone-boundary point k = (0, 0.5, 0)", "least_direct_gap_with_spin_orbit_eV": 2.24}, "ground_state": {"method": "r²SCAN", "program": "dft", "energy_above_hull_meV_per_atom": 32, "band_gap_eV": 1.18, "magnetic_order": "none"}, "notes_on_the_results": {"notes": ["The remaining notes are on the crystal's structure and ground state.", "Its Ce comes out tetravalent, with no moment, which is doubtful in a compound without N, O, F or Cl: in our tests Ce was trivalent in all 30 such compounds that had a gap and a measured structure, though most of their formulas ask for that. So the real crystal, if it exists, may have moments on Ce, and then a narrower gap or none, whatever the method's usual error."]}, "run_times": {"this_property": ["HSE06 single point with band energies, 3 runs (8 atoms): from 44 s (96 k-points, bands at 4 k-points) to 95 s (72 k-points, bands at 8 k-points) on 16 vCPUs, summing to 3.5 min.", "r²SCAN+SOC single point with band energies (8 atoms, 36 k-points, with a search for the band edges over many further k-points): 7 s on 16 vCPUs (Intel Xeon).", "HSE06+SOC single point with band energies (8 atoms, 72 k-points, bands at 4 k-points): 5.4 min on 16 vCPUs (Intel Xeon).", "Together these used 2.4 vCPU-hours."]}}